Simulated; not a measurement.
{"material": "amorphous La₀.₆Dy₀.₄O₁.₅ on 4H-SiC", "family": "amorphous insulators on GaN and silicon carbide", "design": {"channel": "4H-SiC", "host": "La", "guest": "Dy", "share": 0.4, "nitrogen": 0}, "what": "one periodic stack of partly crystallised La₀.₆Dy₀.₄O₁.₅ and 4H-SiC(0001), with two interfaces", "formula": "Dy14La20C120H24O63Si120", "method": "Quenched from the melt with the learned potential PET-MAD, and partly relaxed in r²SCAN (our DFT code) with the channel's inner planes held. The barriers use this stack's line-up, HSE06 edges for the channel, and dielectric-dependent PBE0 edges for the vibrating glass. The channel is two mirrored halves, whose backs are capped with hydrogen and face each other across a gap.", "check_against_measurements": {"summary": "Barriers for holes were compared with 18 photoemission values from three groups, mostly of simple oxides on GaN. A change of insulator within one group's values was 0.63 eV off, against 1.03 eV for predicting no change, but among the metal oxides alone it was hardly better than predicting no change. Barriers for electrons failed the same check (1.6 eV off, no better than no change), and oxynitrides, the interface's own dipole and the other properties are unchecked.", "properties": {"barrier for holes": {"bar": "missed, with an error in a change of 0.63 eV, where 0.5 was allowed and predicting no change gives 1.03", "least_change_taken_as_resolved": "0.65 eV"}}, "failed": {"barrier for electrons": "an error in a change of 1.63 eV, against a bar of 0.50 and 1.60 for predicting no change"}}, "known_limit": "Against 12 measured cases on GaN and SiC, ten of this method's conduction edges were within about 0.8 eV, as often high as low. MgO's was about 3 eV too low, and that of an oxide of Al and Ti 1.5 eV too high. So a change in the barrier for electrons between insulators was no better than predicting none. Where our DFT code holds a lanthanide's 4f shell in the core, it uses pslibrary's PAW files with an added f projector. That projector was set by agreement with VASP, so a repeat in VASP isn't wholly independent.", "caveats": ["The learned potential treated Dy as Y. DFT has Dy with its 4f shell in the core, so the edges leave out any 4f levels.", "By our own rule, a cell is partly crystallised if its cations' strongest Bragg peak is over half a perfect crystal's. Glassy ones have 0.15 to 0.4 of it, and some lie between.", "The hybrid's gaps of these glasses can miss those of real films by about 2 eV either way. Silica's is 9.9 eV against a measured 8.9 (Afanas'ev and Stesmans, 2000), and MgO's barriers on GaN are 2.3 eV for holes and 0.1 for electrons, against a measured 1.2 and 2.8 (Supardan and colleagues, 2019)."], "caution": "Some of these results are doubtful; see the notes after them.", "quench_ps": 13.8, "partly_crystallised": true, "strongest_bragg_peak_of_the_cations": 0.547, "barriers_ev": {"electrons": -0.106, "holes": 2.239}, "r2scan_gap_at_one_k_point_ev": 1.135, "largest_force_left_ev_angstrom": 0.153, "structure_from_learned_potential": {"lattice_angstrom": [[9.228, 5.328, 0.0], [-9.228, 5.328, 0.0], [0.0, 0.0, 45.8]], "sites_fractional": [["Si", 0.002, 0.5027, 0.5979], ["Si", 0.1726, 0.8374, 0.5991], ["Si", 0.0054, 0.0032, 0.5983], ["Si", 0.1716, 0.3431, 0.5979], ["Si", 0.3375, 0.6695, 0.595], ["Si", 0.3328, 0.1726, 0.598], ["Si", 0.5031, 0.5011, 0.5982], ["Si", 0.6689, 0.8336, 0.5987], ["Si", 0.5041, 0.0036, 0.6002], ["Si", 0.6671, 0.3353, 0.5996], ["Si", 0.8392, 0.672, 0.6003], ["Si", 0.8411, 0.1714, 0.5998], ["C", 0.1691, 0.6696, 0.5841], ["C", 0.3379, 0.0045, 0.5854], ["C", 0.1674, 0.1726, 0.584], ["C", 0.3386, 0.5038, 0.5834], ["C", 0.5041, 0.8383, 0.5846], ["C", 0.5024, 0.3351, 0.5842], ["C", 0.6712, 0.6689, 0.585], ["C", 0.836, 0.0019, 0.5852], ["C", 0.6712, 0.1692, 0.5859], ["C", 0.8344, 0.5029, 0.5854], ["C", 0.0048, 0.8357, 0.5849], ["C", 0.0025, 0.337, 0.5842], ["Si", 0.1671, 0.6672, 0.5431], ["Si", 0.3342, 0.0008, 0.544], ["Si", 0.1665, 0.1677, 0.5433], ["Si", 0.3342, 0.5005, 0.5428], ["Si", 0.5006, 0.8343, 0.5433], ["Si", 0.5006, 0.3335, 0.5435], ["Si", 0.668, 0.6671, 0.5438], ["Si", 0.8337, 0.0004, 0.5439], ["Si", 0.6673, 0.1671, 0.5442], ["Si", 0.833, 0.5005, 0.544], ["Si", 0.0006, 0.8334, 0.5438], ["Si", 0.9998, 0.3334, 0.5434], ["C", 0.1667, 0.5, 0.5297], ["C", 0.3333, 0.8333, 0.5297], ["C", 0.1667, 1.0, 0.5297], ["C", 0.3333, 0.3333, 0.5297], ["C", 0.5, 0.6667, 0.5297], ["C", 0.5, 0.1667, 0.5297], ["C", 0.6667, 0.5, 0.5297], ["C", 0.8333, 0.8333, 0.5297], ["C", 0.6667, 1.0, 0.5297], ["C", 0.8333, 0.3333, 0.5297], ["C", 0.0, 0.6667, 0.5297], ["C", 0.0, 0.1667, 0.5297], ["Si", 0.1667, 0.5, 0.4884], ["Si", 0.3333, 0.8333, 0.4884], ["Si", 0.1667, 1.0, 0.4884], ["Si", 0.3333, 0.3333, 0.4884], ["Si", 0.5, 0.6667, 0.4884], ["Si", 0.5, 0.1667, 0.4884], ["Si", 0.6667, 0.5, 0.4884], ["Si", 0.8333, 0.8333, 0.4884], ["Si", 0.6667, 1.0, 0.4884], ["Si", 0.8333, 0.3333, 0.4884], ["Si", 0.0, 0.6667, 0.4884], ["Si", 0.0, 0.1667, 0.4884], ["C", 0.1667, 0.6667, 0.4746], ["C", 0.3333, 0.0, 0.4746], ["C", 0.1667, 0.1667, 0.4746], ["C", 0.3333, 0.5, 0.4746], ["C", 0.5, 0.8333, 0.4746], ["C", 0.5, 0.3333, 0.4746], ["C", 0.6667, 0.6667, 0.4746], ["C", 0.8333, 0.0, 0.4746], ["C", 0.6667, 0.1667, 0.4746], ["C", 0.8333, 0.5, 0.4746], ["C", 0.0, 0.8333, 0.4746], ["C", 0.0, 0.3333, 0.4746], ["Si", 0.1667, 0.6667, 0.4334], ["Si", 0.3333, 0.0, 0.4334], ["Si", 0.1667, 0.1667, 0.4334], ["Si", 0.3333, 0.5, 0.4334], ["Si", 0.5, 0.8333, 0.4334], ["Si", 0.5, 0.3333, 0.4334], ["Si", 0.6667, 0.6667, 0.4334], ["Si", 0.8333, 0.0, 0.4334], ["Si", 0.6667, 0.1667, 0.4334], ["Si", 0.8333, 0.5, 0.4334], ["Si", 0.0, 0.8333, 0.4334], ["Si", 0.0, 0.3333, 0.4334], ["C", 1.0, 0.5, 0.4198], ["C", 0.1667, 0.8333, 0.4198], ["C", 0.0, 0.0, 0.4198], ["C", 0.1667, 0.3333, 0.4198], ["C", 0.3333, 0.6667, 0.4198], ["C", 0.3333, 0.1667, 0.4198], ["C", 0.5, 0.5, 0.4198], ["C", 0.6667, 0.8333, 0.4198], ["C", 0.5, 1.0, 0.4198], ["C", 0.6667, 0.3333, 0.4198], ["C", 0.8333, 0.6667, 0.4198], ["C", 0.8333, 0.1667, 0.4198], ["Si", 1.0, 0.5, 0.3784], ["Si", 0.1667, 0.8333, 0.3784], ["Si", 0.0, 0.0, 0.3784], ["Si", 0.1667, 0.3333, 0.3784], ["Si", 0.3333, 0.6667, 0.3784], ["Si", 0.3333, 0.1667, 0.3784], ["Si", 0.5, 0.5, 0.3784], ["Si", 0.6667, 0.8333, 0.3784], ["Si", 0.5, 1.0, 0.3784], ["Si", 0.6667, 0.3333, 0.3784], ["Si", 0.8333, 0.6667, 0.3784], ["Si", 0.8333, 0.1667, 0.3784], ["C", 0.1667, 0.6667, 0.3647], ["C", 0.3333, 0.0, 0.3647], ["C", 0.1667, 0.1667, 0.3647], ["C", 0.3333, 0.5, 0.3647], ["C", 0.5, 0.8333, 0.3647], ["C", 0.5, 0.3333, 0.3647], ["C", 0.6667, 0.6667, 0.3647], ["C", 0.8333, 0.0, 0.3647], ["C", 0.6667, 0.1667, 0.3647], ["C", 0.8333, 0.5, 0.3647], ["C", 0.0, 0.8333, 0.3647], ["C", 0.0, 0.3333, 0.3647], ["H", 0.1667, 0.6667, 0.3413], ["H", 0.3333, 0.0, 0.3413], ["H", 0.1667, 0.1667, 0.3413], ["H", 0.3333, 0.5, 0.3413], ["H", 0.5, 0.8333, 0.3413], ["H", 0.5, 0.3333, 0.3413], ["H", 0.6667, 0.6667, 0.3413], ["H", 0.8333, 0.0, 0.3413], ["H", 0.6667, 0.1667, 0.3413], ["H", 0.8333, 0.5, 0.3413], ["H", 0.0, 0.8333, 0.3413], ["H", 0.0, 0.3333, 0.3413], ["Si", 0.9965, 0.4973, 0.0007], ["Si", 0.1665, 0.8334, 0.9978], ["Si", 0.0011, 0.0046, 1.0], ["Si", 0.1644, 0.3353, 0.9989], ["Si", 0.3396, 0.67, 0.0008], ["Si", 0.3323, 0.1691, 0.9987], ["Si", 0.5018, 0.5034, 0.0], ["Si", 0.6743, 0.835, 0.0011], ["Si", 0.5013, 0.9977, 0.9974], ["Si", 0.657, 0.3273, 0.0007], ["Si", 0.8295, 0.6605, 0.999], ["Si", 0.8294, 0.1685, 0.9998], ["C", 0.1671, 0.6674, 0.0126], ["C", 0.3336, 0.0001, 0.0116], ["C", 0.1675, 0.1699, 0.0132], ["C", 0.3323, 0.5, 0.0134], ["C", 0.5047, 0.8359, 0.0136], ["C", 0.4956, 0.3338, 0.014], ["C", 0.6684, 0.6661, 0.0143], ["C", 0.8361, 0.0047, 0.0142], ["C", 0.662, 0.1636, 0.0137], ["C", 0.8293, 0.4958, 0.0137], ["C", 0.999, 0.8326, 0.012], ["C", 0.999, 0.3332, 0.0137], ["Si", 0.1667, 0.6672, 0.0545], ["Si", 0.3336, 0.0001, 0.0539], ["Si", 0.1671, 0.1676, 0.0546], ["Si", 0.3329, 0.4996, 0.0548], ["Si", 0.501, 0.8344, 0.0548], ["Si", 0.4989, 0.3332, 0.055], ["Si", 0.6671, 0.6663, 0.0551], ["Si", 0.834, 0.0011, 0.0551], ["Si", 0.6654, 0.1655, 0.0548], ["Si", 0.8324, 0.4992, 0.0549], ["Si", 0.9999, 0.8332, 0.0542], ["Si", 0.9999, 0.3331, 0.0549], ["C", 0.1667, 0.5, 0.0686], ["C", 0.3333, 0.8333, 0.0686], ["C", 0.1667, 1.0, 0.0686], ["C", 0.3333, 0.3333, 0.0686], ["C", 0.5, 0.6667, 0.0686], ["C", 0.5, 0.1667, 0.0686], ["C", 0.6667, 0.5, 0.0686], ["C", 0.8333, 0.8333, 0.0686], ["C", 0.6667, 1.0, 0.0686], ["C", 0.8333, 0.3333, 0.0686], ["C", 0.0, 0.6667, 0.0686], ["C", 0.0, 0.1667, 0.0686], ["Si", 0.1667, 0.5, 0.1099], ["Si", 0.3333, 0.8333, 0.1099], ["Si", 0.1667, 1.0, 0.1099], ["Si", 0.3333, 0.3333, 0.1099], ["Si", 0.5, 0.6667, 0.1099], ["Si", 0.5, 0.1667, 0.1099], ["Si", 0.6667, 0.5, 0.1099], ["Si", 0.8333, 0.8333, 0.1099], ["Si", 0.6667, 1.0, 0.1099], ["Si", 0.8333, 0.3333, 0.1099], ["Si", 0.0, 0.6667, 0.1099], ["Si", 0.0, 0.1667, 0.1099], ["C", 0.1667, 0.6667, 0.1237], ["C", 0.3333, 0.0, 0.1237], ["C", 0.1667, 0.1667, 0.1237], ["C", 0.3333, 0.5, 0.1237], ["C", 0.5, 0.8333, 0.1237], ["C", 0.5, 0.3333, 0.1237], ["C", 0.6667, 0.6667, 0.1237], ["C", 0.8333, 0.0, 0.1237], ["C", 0.6667, 0.1667, 0.1237], ["C", 0.8333, 0.5, 0.1237], ["C", 0.0, 0.8333, 0.1237], ["C", 0.0, 0.3333, 0.1237], ["Si", 0.1667, 0.6667, 0.1649], ["Si", 0.3333, 0.0, 0.1649], ["Si", 0.1667, 0.1667, 0.1649], ["Si", 0.3333, 0.5, 0.1649], ["Si", 0.5, 0.8333, 0.1649], ["Si", 0.5, 0.3333, 0.1649], ["Si", 0.6667, 0.6667, 0.1649], ["Si", 0.8333, 0.0, 0.1649], ["Si", 0.6667, 0.1667, 0.1649], ["Si", 0.8333, 0.5, 0.1649], ["Si", 0.0, 0.8333, 0.1649], ["Si", 0.0, 0.3333, 0.1649], ["C", 1.0, 0.5, 0.1786], ["C", 0.1667, 0.8333, 0.1786], ["C", 0.0, 0.0, 0.1786], ["C", 0.1667, 0.3333, 0.1786], ["C", 0.3333, 0.6667, 0.1786], ["C", 0.3333, 0.1667, 0.1786], ["C", 0.5, 0.5, 0.1786], ["C", 0.6667, 0.8333, 0.1786], ["C", 0.5, 1.0, 0.1786], ["C", 0.6667, 0.3333, 0.1786], ["C", 0.8333, 0.6667, 0.1786], ["C", 0.8333, 0.1667, 0.1786], ["Si", 1.0, 0.5, 0.2199], ["Si", 0.1667, 0.8333, 0.2199], ["Si", 0.0, 0.0, 0.2199], ["Si", 0.1667, 0.3333, 0.2199], ["Si", 0.3333, 0.6667, 0.2199], ["Si", 0.3333, 0.1667, 0.2199], ["Si", 0.5, 0.5, 0.2199], ["Si", 0.6667, 0.8333, 0.2199], ["Si", 0.5, 1.0, 0.2199], ["Si", 0.6667, 0.3333, 0.2199], ["Si", 0.8333, 0.6667, 0.2199], ["Si", 0.8333, 0.1667, 0.2199], ["C", 0.1667, 0.6667, 0.2337], ["C", 0.3333, 0.0, 0.2337], ["C", 0.1667, 0.1667, 0.2337], ["C", 0.3333, 0.5, 0.2337], ["C", 0.5, 0.8333, 0.2337], ["C", 0.5, 0.3333, 0.2337], ["C", 0.6667, 0.6667, 0.2337], ["C", 0.8333, 0.0, 0.2337], ["C", 0.6667, 0.1667, 0.2337], ["C", 0.8333, 0.5, 0.2337], ["C", 0.0, 0.8333, 0.2337], ["C", 0.0, 0.3333, 0.2337], ["H", 0.1667, 0.6667, 0.257], ["H", 0.3333, 0.0, 0.257], ["H", 0.1667, 0.1667, 0.257], ["H", 0.3333, 0.5, 0.257], ["H", 0.5, 0.8333, 0.257], ["H", 0.5, 0.3333, 0.257], ["H", 0.6667, 0.6667, 0.257], ["H", 0.8333, 0.0, 0.257], ["H", 0.6667, 0.1667, 0.257], ["H", 0.8333, 0.5, 0.257], ["H", 0.0, 0.8333, 0.257], ["H", 0.0, 0.3333, 0.257], ["O", 0.6654, 0.2501, 0.7727], ["O", 0.6556, 0.6934, 0.7417], ["La", 0.7814, 0.1178, 0.7979], ["Dy", 0.8256, 0.9325, 0.7308], ["O", 0.2683, 0.1593, 0.8118], ["O", 0.1551, 0.9733, 0.906], ["Dy", 0.3487, 0.023, 0.9318], ["O", 0.6151, 0.913, 0.7085], ["O", 0.6586, 0.8276, 0.6341], ["O", 0.6964, 0.8377, 0.9661], ["O", 0.2489, 0.6237, 0.7506], ["O", 0.3726, 0.5851, 0.9087], ["O", 0.6611, 0.3319, 0.6352], ["O", 0.633, 0.3126, 0.9655], ["La", 0.1814, 0.6208, 0.9333], ["La", 0.3502, 0.3727, 0.9317], ["La", 0.5618, 0.8193, 0.9299], ["O", 0.4257, 0.6616, 0.81], ["O", 0.1209, 0.2492, 0.8991], ["O", 0.5988, 0.8639, 0.8735], ["O", 0.1589, 0.3365, 0.9622], ["Dy", 0.0448, 0.3743, 0.7411], ["La", 0.3736, 0.6596, 0.8609], ["O", 0.8427, 0.9259, 0.9103], ["La", 0.2231, 0.6119, 0.6626], ["O", 0.8237, 0.1774, 0.9644], ["La", 0.0296, 0.9039, 0.7993], ["O", 0.009, 0.5087, 0.6331], ["O", 0.8788, 0.9541, 0.6855], ["Dy", 0.4619, 0.7132, 0.7299], ["Dy", 0.0384, 0.8532, 0.6662], ["O", 0.498, 0.9855, 0.961], ["O", 0.991, 0.493, 0.9645], ["Dy", 0.9529, 0.1473, 0.9334], ["O", 0.1246, 0.6064, 0.8521], ["Dy", 0.1255, 0.7401, 0.7395], ["O", 0.5144, 0.447, 0.7853], ["O", 0.0175, 0.0052, 0.6335], ["Dy", 0.9615, 0.8326, 0.9361], ["O", 0.3298, 0.1737, 0.9625], ["Dy", 0.1186, 0.7884, 0.8761], ["O", 0.2007, 0.2964, 0.7479], ["La", 0.5369, 0.2635, 0.8104], ["La", 0.2697, 0.1274, 0.7379], ["O", 0.0271, 0.9083, 0.7463], ["O", 0.3616, 0.9431, 0.747], ["Dy", 0.3856, 0.8406, 0.7904], ["O", 0.8216, 0.6464, 0.7939], ["O", 0.3556, 0.6797, 0.9651], ["La", 0.9532, 0.5286, 0.8042], ["O", 0.8571, 0.1756, 0.6355], ["O", 0.8267, 0.6456, 0.9633], ["Dy", 0.6954, 0.0045, 0.6646], ["La", 0.2314, 0.1578, 0.867], ["O", 0.755, 0.317, 0.8364], ["O", 0.3224, 0.8297, 0.9005], ["O", 0.8509, 0.1433, 0.7454], ["O", 0.5039, 0.511, 0.9645], ["O", 0.254, 0.3924, 0.8487], ["O", 0.5032, 0.2427, 0.7206], ["La", 0.6937, 0.477, 0.7437], ["O", 0.8472, 0.6821, 0.6362], ["O", 0.1663, 0.8319, 0.961], ["La", 0.6351, 0.6404, 0.6684], ["O", 0.0537, 0.3898, 0.6917], ["O", 0.006, 0.0161, 0.9641], ["O", 0.1808, 0.3701, 0.6329], ["O", 0.8089, 0.9026, 0.8107], ["O", 0.5938, 0.8945, 0.769], ["O", 0.1058, 0.7141, 0.6917], ["O", 0.5119, 0.002, 0.6361], ["O", 0.4133, 0.6178, 0.6875], ["La", 0.0162, 0.3476, 0.8649], ["O", 0.9396, 0.5177, 0.7497], ["La", 0.4583, 0.1622, 0.6677], ["O", 0.9755, 0.651, 0.9087], ["La", 0.7965, 0.4184, 0.9331], ["O", 0.6807, 0.1805, 0.6881], ["O", 0.4995, 0.4984, 0.6331], ["O", 0.0178, 0.3474, 0.795], ["Dy", 0.6387, 0.7001, 0.7907], ["La", 0.0914, 0.1985, 0.6677], ["O", 0.3236, 0.1809, 0.6328], ["La", 0.8489, 0.4169, 0.6721], ["O", 0.208, 0.07, 0.6891], ["Dy", 0.6038, 0.0941, 0.7338], ["O", 0.8395, 0.2604, 0.9026], ["O", 0.0333, 0.9127, 0.8515], ["O", 0.1451, 0.7688, 0.7925], ["O", 0.7474, 0.5393, 0.6956], ["Dy", 0.8222, 0.9181, 0.8622], ["O", 0.5101, 0.0228, 0.8221], ["La", 0.2714, 0.3915, 0.7971], ["La", 0.6252, 0.1113, 0.8696], ["O", 0.4513, 0.184, 0.891], ["O", 0.1794, 0.832, 0.6345], ["O", 0.8531, 0.1211, 0.8492]]}, "structure_after_r2scan": {"lattice_angstrom": [[9.228, 5.328, 0.0], [-9.228, 5.328, 0.0], [0.0, 0.0, 45.8]], "sites_fractional": [["Si", 0.9981, 0.4978, 0.5979], ["Si", 0.172, 0.8356, 0.5994], ["Si", 0.0031, 0.9999, 0.5982], ["Si", 0.1686, 0.3399, 0.5982], ["Si", 0.3368, 0.6682, 0.5891], ["Si", 0.3311, 0.1699, 0.5986], ["Si", 0.5037, 0.4989, 0.5988], ["Si", 0.6674, 0.8309, 0.5988], ["Si", 0.502, 0.0043, 0.6007], ["Si", 0.6669, 0.3332, 0.5993], ["Si", 0.8374, 0.669, 0.6006], ["Si", 0.8386, 0.1677, 0.6], ["C", 0.1676, 0.6666, 0.5846], ["C", 0.336, 0.0027, 0.5856], ["C", 0.1662, 0.1708, 0.5845], ["C", 0.3378, 0.5016, 0.5839], ["C", 0.5026, 0.8375, 0.585], ["C", 0.501, 0.3329, 0.5846], ["C", 0.6699, 0.6669, 0.5852], ["C", 0.834, 0.9991, 0.5854], ["C", 0.67, 0.167, 0.5859], ["C", 0.8335, 0.5014, 0.5854], ["C", 0.0038, 0.833, 0.5852], ["C", 0.0005, 0.3339, 0.5844], ["Si", 0.166, 0.6666, 0.5424], ["Si", 0.334, 0.0013, 0.5441], ["Si", 0.166, 0.1672, 0.5436], ["Si", 0.3341, 0.4993, 0.5423], ["Si", 0.5012, 0.8351, 0.5426], ["Si", 0.5007, 0.3332, 0.5437], ["Si", 0.6683, 0.6666, 0.544], ["Si", 0.8337, 0.9998, 0.544], ["Si", 0.6671, 0.1669, 0.5443], ["Si", 0.8325, 0.4998, 0.544], ["Si", 0.0005, 0.8333, 0.5439], ["Si", 0.9988, 0.3321, 0.5435], ["C", 0.1667, 0.5, 0.5297], ["C", 0.3333, 0.8333, 0.5297], ["C", 0.1667, 1.0, 0.5297], ["C", 0.3333, 0.3333, 0.5297], ["C", 0.5, 0.6667, 0.5297], ["C", 0.5, 0.1667, 0.5297], ["C", 0.6667, 0.5, 0.5297], ["C", 0.8333, 0.8333, 0.5297], ["C", 0.6667, 1.0, 0.5297], ["C", 0.8333, 0.3333, 0.5297], ["C", 0.0, 0.6667, 0.5297], ["C", 0.0, 0.1667, 0.5297], ["Si", 0.1667, 0.5, 0.4884], ["Si", 0.3333, 0.8333, 0.4884], ["Si", 0.1667, 1.0, 0.4884], ["Si", 0.3333, 0.3333, 0.4884], ["Si", 0.5, 0.6667, 0.4884], ["Si", 0.5, 0.1667, 0.4884], ["Si", 0.6667, 0.5, 0.4884], ["Si", 0.8333, 0.8333, 0.4884], ["Si", 0.6667, 1.0, 0.4884], ["Si", 0.8333, 0.3333, 0.4884], ["Si", 0.0, 0.6667, 0.4884], ["Si", 0.0, 0.1667, 0.4884], ["C", 0.1667, 0.6667, 0.4746], ["C", 0.3333, 0.0, 0.4746], ["C", 0.1667, 0.1667, 0.4746], ["C", 0.3333, 0.5, 0.4746], ["C", 0.5, 0.8333, 0.4746], ["C", 0.5, 0.3333, 0.4746], ["C", 0.6667, 0.6667, 0.4746], ["C", 0.8333, 0.0, 0.4746], ["C", 0.6667, 0.1667, 0.4746], ["C", 0.8333, 0.5, 0.4746], ["C", 0.0, 0.8333, 0.4746], ["C", 0.0, 0.3333, 0.4746], ["Si", 0.1667, 0.6667, 0.4334], ["Si", 0.3333, 0.0, 0.4334], ["Si", 0.1667, 0.1667, 0.4334], ["Si", 0.3333, 0.5, 0.4334], ["Si", 0.5, 0.8333, 0.4334], ["Si", 0.5, 0.3333, 0.4334], ["Si", 0.6667, 0.6667, 0.4334], ["Si", 0.8333, 0.0, 0.4334], ["Si", 0.6667, 0.1667, 0.4334], ["Si", 0.8333, 0.5, 0.4334], ["Si", 0.0, 0.8333, 0.4334], ["Si", 0.0, 0.3333, 0.4334], ["C", 1.0, 0.5, 0.4198], ["C", 0.1667, 0.8333, 0.4198], ["C", 0.0, 0.0, 0.4198], ["C", 0.1667, 0.3333, 0.4198], ["C", 0.3333, 0.6667, 0.4198], ["C", 0.3333, 0.1667, 0.4198], ["C", 0.5, 0.5, 0.4198], ["C", 0.6667, 0.8333, 0.4198], ["C", 0.5, 1.0, 0.4198], ["C", 0.6667, 0.3333, 0.4198], ["C", 0.8333, 0.6667, 0.4198], ["C", 0.8333, 0.1667, 0.4198], ["Si", 1.0, 0.5, 0.3784], ["Si", 0.1667, 0.8333, 0.3784], ["Si", 0.0, 0.0, 0.3784], ["Si", 0.1667, 0.3333, 0.3784], ["Si", 0.3333, 0.6667, 0.3784], ["Si", 0.3333, 0.1667, 0.3784], ["Si", 0.5, 0.5, 0.3784], ["Si", 0.6667, 0.8333, 0.3784], ["Si", 0.5, 1.0, 0.3784], ["Si", 0.6667, 0.3333, 0.3784], ["Si", 0.8333, 0.6667, 0.3784], ["Si", 0.8333, 0.1667, 0.3784], ["C", 0.1667, 0.6667, 0.3647], ["C", 0.3333, 0.0, 0.3647], ["C", 0.1667, 0.1667, 0.3647], ["C", 0.3333, 0.5, 0.3647], ["C", 0.5, 0.8333, 0.3647], ["C", 0.5, 0.3333, 0.3647], ["C", 0.6667, 0.6667, 0.3647], ["C", 0.8333, 0.0, 0.3647], ["C", 0.6667, 0.1667, 0.3647], ["C", 0.8333, 0.5, 0.3647], ["C", 0.0, 0.8333, 0.3647], ["C", 0.0, 0.3333, 0.3647], ["H", 0.1667, 0.6667, 0.3413], ["H", 0.3333, 0.0, 0.3413], ["H", 0.1667, 0.1667, 0.3413], ["H", 0.3333, 0.5, 0.3413], ["H", 0.5, 0.8333, 0.3413], ["H", 0.5, 0.3333, 0.3413], ["H", 0.6667, 0.6667, 0.3413], ["H", 0.8333, 0.0, 0.3413], ["H", 0.6667, 0.1667, 0.3413], ["H", 0.8333, 0.5, 0.3413], ["H", 0.0, 0.8333, 0.3413], ["H", 0.0, 0.3333, 0.3413], ["Si", 0.9955, 0.4967, 0.0016], ["Si", 0.1646, 0.8311, 0.9984], ["Si", 0.9994, 0.0013, 1.0], ["Si", 0.1621, 0.3332, 0.9994], ["Si", 0.3372, 0.6687, 0.0012], ["Si", 0.3309, 0.1651, 0.9991], ["Si", 0.4991, 0.5035, 0.9992], ["Si", 0.6732, 0.837, 0.0011], ["Si", 0.5003, 0.9964, 0.9977], ["Si", 0.6557, 0.3275, 0.0012], ["Si", 0.8267, 0.6578, 0.9995], ["Si", 0.8299, 0.1705, 0.0001], ["C", 0.166, 0.6664, 0.0131], ["C", 0.3324, 0.9979, 0.0121], ["C", 0.166, 0.1673, 0.0131], ["C", 0.3307, 0.4989, 0.0134], ["C", 0.5031, 0.8346, 0.0138], ["C", 0.4938, 0.3337, 0.0137], ["C", 0.666, 0.6662, 0.0138], ["C", 0.8359, 0.0053, 0.0141], ["C", 0.6613, 0.1634, 0.0137], ["C", 0.8279, 0.4945, 0.0142], ["C", 0.9971, 0.8305, 0.0123], ["C", 0.9984, 0.3329, 0.0143], ["Si", 0.1666, 0.6669, 0.0548], ["Si", 0.3334, 0.9996, 0.0541], ["Si", 0.1667, 0.167, 0.0546], ["Si", 0.3328, 0.4993, 0.0548], ["Si", 0.5009, 0.8341, 0.0549], ["Si", 0.4984, 0.3334, 0.0548], ["Si", 0.6664, 0.6661, 0.0549], ["Si", 0.8341, 0.0014, 0.055], ["Si", 0.6653, 0.1653, 0.0548], ["Si", 0.832, 0.4988, 0.0551], ["Si", 0.9995, 0.8327, 0.0543], ["Si", 0.9998, 0.3329, 0.0552], ["C", 0.1667, 0.5, 0.0686], ["C", 0.3333, 0.8333, 0.0686], ["C", 0.1667, 1.0, 0.0686], ["C", 0.3333, 0.3333, 0.0686], ["C", 0.5, 0.6667, 0.0686], ["C", 0.5, 0.1667, 0.0686], ["C", 0.6667, 0.5, 0.0686], ["C", 0.8333, 0.8333, 0.0686], ["C", 0.6667, 1.0, 0.0686], ["C", 0.8333, 0.3333, 0.0686], ["C", 0.0, 0.6667, 0.0686], ["C", 0.0, 0.1667, 0.0686], ["Si", 0.1667, 0.5, 0.1099], ["Si", 0.3333, 0.8333, 0.1099], ["Si", 0.1667, 1.0, 0.1099], ["Si", 0.3333, 0.3333, 0.1099], ["Si", 0.5, 0.6667, 0.1099], ["Si", 0.5, 0.1667, 0.1099], ["Si", 0.6667, 0.5, 0.1099], ["Si", 0.8333, 0.8333, 0.1099], ["Si", 0.6667, 1.0, 0.1099], ["Si", 0.8333, 0.3333, 0.1099], ["Si", 0.0, 0.6667, 0.1099], ["Si", 0.0, 0.1667, 0.1099], ["C", 0.1667, 0.6667, 0.1237], ["C", 0.3333, 0.0, 0.1237], ["C", 0.1667, 0.1667, 0.1237], ["C", 0.3333, 0.5, 0.1237], ["C", 0.5, 0.8333, 0.1237], ["C", 0.5, 0.3333, 0.1237], ["C", 0.6667, 0.6667, 0.1237], ["C", 0.8333, 0.0, 0.1237], ["C", 0.6667, 0.1667, 0.1237], ["C", 0.8333, 0.5, 0.1237], ["C", 0.0, 0.8333, 0.1237], ["C", 0.0, 0.3333, 0.1237], ["Si", 0.1667, 0.6667, 0.1649], ["Si", 0.3333, 0.0, 0.1649], ["Si", 0.1667, 0.1667, 0.1649], ["Si", 0.3333, 0.5, 0.1649], ["Si", 0.5, 0.8333, 0.1649], ["Si", 0.5, 0.3333, 0.1649], ["Si", 0.6667, 0.6667, 0.1649], ["Si", 0.8333, 0.0, 0.1649], ["Si", 0.6667, 0.1667, 0.1649], ["Si", 0.8333, 0.5, 0.1649], ["Si", 0.0, 0.8333, 0.1649], ["Si", 0.0, 0.3333, 0.1649], ["C", 1.0, 0.5, 0.1786], ["C", 0.1667, 0.8333, 0.1786], ["C", 0.0, 0.0, 0.1786], ["C", 0.1667, 0.3333, 0.1786], ["C", 0.3333, 0.6667, 0.1786], ["C", 0.3333, 0.1667, 0.1786], ["C", 0.5, 0.5, 0.1786], ["C", 0.6667, 0.8333, 0.1786], ["C", 0.5, 1.0, 0.1786], ["C", 0.6667, 0.3333, 0.1786], ["C", 0.8333, 0.6667, 0.1786], ["C", 0.8333, 0.1667, 0.1786], ["Si", 1.0, 0.5, 0.2199], ["Si", 0.1667, 0.8333, 0.2199], ["Si", 0.0, 0.0, 0.2199], ["Si", 0.1667, 0.3333, 0.2199], ["Si", 0.3333, 0.6667, 0.2199], ["Si", 0.3333, 0.1667, 0.2199], ["Si", 0.5, 0.5, 0.2199], ["Si", 0.6667, 0.8333, 0.2199], ["Si", 0.5, 1.0, 0.2199], ["Si", 0.6667, 0.3333, 0.2199], ["Si", 0.8333, 0.6667, 0.2199], ["Si", 0.8333, 0.1667, 0.2199], ["C", 0.1667, 0.6667, 0.2337], ["C", 0.3333, 0.0, 0.2337], ["C", 0.1667, 0.1667, 0.2337], ["C", 0.3333, 0.5, 0.2337], ["C", 0.5, 0.8333, 0.2337], ["C", 0.5, 0.3333, 0.2337], ["C", 0.6667, 0.6667, 0.2337], ["C", 0.8333, 0.0, 0.2337], ["C", 0.6667, 0.1667, 0.2337], ["C", 0.8333, 0.5, 0.2337], ["C", 0.0, 0.8333, 0.2337], ["C", 0.0, 0.3333, 0.2337], ["H", 0.1667, 0.6667, 0.257], ["H", 0.3333, 0.0, 0.257], ["H", 0.1667, 0.1667, 0.257], ["H", 0.3333, 0.5, 0.257], ["H", 0.5, 0.8333, 0.257], ["H", 0.5, 0.3333, 0.257], ["H", 0.6667, 0.6667, 0.257], ["H", 0.8333, 0.0, 0.257], ["H", 0.6667, 0.1667, 0.257], ["H", 0.8333, 0.5, 0.257], ["H", 0.0, 0.8333, 0.257], ["H", 0.0, 0.3333, 0.257], ["O", 0.6449, 0.2177, 0.7737], ["O", 0.6363, 0.6672, 0.7413], ["La", 0.7622, 0.0882, 0.7983], ["Dy", 0.8083, 0.9079, 0.7307], ["O", 0.2441, 0.1259, 0.8108], ["O", 0.1454, 0.9496, 0.906], ["Dy", 0.3421, 0.0037, 0.9324], ["O", 0.6001, 0.8916, 0.7078], ["O", 0.649, 0.823, 0.6341], ["O", 0.6988, 0.8514, 0.9659], ["O", 0.2246, 0.5893, 0.7492], ["O", 0.3528, 0.5522, 0.9079], ["O", 0.6641, 0.3301, 0.6349], ["O", 0.6292, 0.3139, 0.9659], ["La", 0.1744, 0.6029, 0.9339], ["La", 0.332, 0.3463, 0.9332], ["La", 0.551, 0.7735, 0.9301], ["O", 0.4046, 0.6282, 0.8089], ["O", 0.0973, 0.2168, 0.9004], ["O", 0.5803, 0.825, 0.8736], ["O", 0.1546, 0.3326, 0.9629], ["Dy", 0.0242, 0.3457, 0.741], ["La", 0.3525, 0.6272, 0.8603], ["O", 0.8247, 0.8906, 0.9101], ["La", 0.2108, 0.5938, 0.6638], ["O", 0.8286, 0.1873, 0.9646], ["La", 0.0123, 0.8742, 0.7999], ["O", 0.0048, 0.5033, 0.6332], ["O", 0.8632, 0.9295, 0.6856], ["Dy", 0.4447, 0.6928, 0.73], ["Dy", 0.0363, 0.8452, 0.6653], ["O", 0.4954, 0.9826, 0.9616], ["O", 0.9898, 0.4919, 0.9657], ["Dy", 0.9229, 0.1105, 0.9335], ["O", 0.1048, 0.5742, 0.8532], ["Dy", 0.101, 0.7069, 0.7396], ["O", 0.495, 0.4147, 0.7853], ["O", 0.0114, 0.9973, 0.6335], ["Dy", 0.9579, 0.8148, 0.9367], ["O", 0.3262, 0.1604, 0.9629], ["Dy", 0.1069, 0.7627, 0.8766], ["O", 0.173, 0.2607, 0.7482], ["La", 0.5125, 0.2272, 0.8108], ["La", 0.2432, 0.0938, 0.7377], ["O", 0.0047, 0.8739, 0.7464], ["O", 0.3413, 0.9043, 0.7466], ["Dy", 0.3636, 0.8074, 0.7904], ["O", 0.7988, 0.6138, 0.796], ["O", 0.3508, 0.6778, 0.9653], ["La", 0.928, 0.495, 0.8046], ["O", 0.8528, 0.1684, 0.636], ["O", 0.8196, 0.6373, 0.9641], ["Dy", 0.6841, 0.999, 0.6645], ["La", 0.2114, 0.1277, 0.8681], ["O", 0.733, 0.2772, 0.8364], ["O", 0.3131, 0.8089, 0.9002], ["O", 0.8302, 0.1147, 0.7456], ["O", 0.4956, 0.5135, 0.9633], ["O", 0.2333, 0.3604, 0.8485], ["O", 0.4801, 0.2095, 0.7237], ["La", 0.6654, 0.4412, 0.7435], ["O", 0.8434, 0.6769, 0.6367], ["O", 0.1621, 0.8259, 0.9616], ["La", 0.6327, 0.6401, 0.6689], ["O", 0.0446, 0.3732, 0.6918], ["O", 0.0024, 0.0047, 0.9639], ["O", 0.1796, 0.3691, 0.6333], ["O", 0.7905, 0.8714, 0.8102], ["O", 0.5735, 0.8648, 0.7688], ["O", 0.0724, 0.6819, 0.6915], ["O", 0.5089, 0.0038, 0.6366], ["O", 0.4024, 0.6027, 0.6871], ["La", 0.9943, 0.3132, 0.8651], ["O", 0.914, 0.4856, 0.749], ["La", 0.4688, 0.1885, 0.669], ["O", 0.9676, 0.6289, 0.9097], ["La", 0.7936, 0.3896, 0.9345], ["O", 0.6737, 0.1721, 0.69], ["O", 0.4978, 0.4949, 0.6338], ["O", 0.9972, 0.3176, 0.795], ["Dy", 0.6193, 0.67, 0.79], ["La", 0.0826, 0.1868, 0.6666], ["O", 0.3188, 0.1736, 0.6336], ["La", 0.845, 0.4112, 0.6725], ["O", 0.1973, 0.0582, 0.6886], ["Dy", 0.5845, 0.0667, 0.734], ["O", 0.8115, 0.2171, 0.9024], ["O", 0.0155, 0.8809, 0.8518], ["O", 0.1227, 0.7337, 0.7923], ["O", 0.6882, 0.4803, 0.6936], ["Dy", 0.8026, 0.8825, 0.8618], ["O", 0.4811, 0.9845, 0.8225], ["La", 0.2498, 0.3584, 0.7969], ["La", 0.6017, 0.0733, 0.8703], ["O", 0.4352, 0.1565, 0.8902], ["O", 0.178, 0.8222, 0.6347], ["O", 0.8363, 0.0855, 0.8494]]}, "definitions": "The barrier for holes is the channel's valence edge less the insulator's, and that for electrons is the insulator's conduction edge less the channel's. By our own rule, the glass's valence edge passes over one filled level for every 20 anions, which in oxides usually puts it 0.2 to 0.7 eV under the highest, and with nitrogen can put it further. Its conduction edge passes over up to as many empty levels that are spread over fewer than ten atoms.", "notes_on_the_results": {"caveats": ["Half or more of this design's stacks partly crystallised, so its mean barriers aren't those of a wholly amorphous insulator."]}, "run_times": ["r²SCAN and HSE06 on the channel's crystal in our DFT code (8 atoms): 8 s on 16 vCPUs (Intel Xeon).", "melt, quench and vibrations of the glass with PET-MAD, 6 runs (95 atoms): 2,248 to 2,286 s each on 4 vCPUs (AMD EPYC).", "r²SCAN relaxation of the glass in our DFT code, 6 runs (95 atoms): 242 to 998 s each on 16 vCPUs (AMD EPYC, Intel Xeon).", "levels of the glass in our DFT code, once with HSE06 and twice with dielectric-dependent PBE0, 6 runs (95 atoms): 350 to 431 s each on 16 vCPUs (AMD EPYC, Intel Xeon).", "melt and quench of the insulator on the channel with PET-MAD, 10 runs (265 atoms): 648 to 1,940 s each on 16 vCPUs (AMD EPYC, Intel Xeon).", "r²SCAN relaxation of the stack in our DFT code, 10 runs (361 atoms): 210 to 653 s each on 16 vCPUs (AMD EPYC, Intel Xeon)."]}